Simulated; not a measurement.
{"formula": "MnPtGa", "space_group": "P6_3/mmc", "property": "relaxed structure and ground state", "method": {"name": "optB86b-vdW", "program": "VASP 6.6.1", "in_general": "The crystal is relaxed with density functional theory in VASP, a plane-wave PAW code, using optB86b-vdW, a nonlocal van der Waals functional, with spin. DFT starts from a learned potential's guess (PET-MAD or PET-OMat) where that lies near the starting structure, and from the starting structure too where the guess goes far. A few collinear magnetic orders are tried wherever a moment survives, and the relaxation keeps the starting symmetry unless such an order lowers it. All this is at 0 K, for perfectly ordered crystals, without zero-point energy, spin–orbit coupling or a Hubbard U. VASP gives the energies, forces and stresses, and our own optimiser moves the atoms and the cell, with the stress corrected for the finite cutoff.", "caveats": ["This functional's exchange is a GGA's, which makes a magnetic insulator's gap far too narrow, or closes it. In our test rev-vdW-DF2 gave NiCl₂ 1.0 eV, where HSE06 gave 4.2."]}, "notes": ["This functional's exchange is a GGA's, which makes a magnetic insulator's gap far too narrow, or closes it. In our test rev-vdW-DF2 gave NiCl₂ 1.0 eV, where HSE06 gave 4.2."], "values": {"volume_Å3_per_atom": 14.74, "density_g_per_cm3": 12.0, "formation_energy_eV_per_atom": -0.426, "band_gap_eV": 0.0, "magnetic_order": "antiferromagnetic", "net_spin_moment_μB_per_formula_unit": 0.0, "largest_atomic_spin_moment_μB": 3.53}, "structure": {"cell": {"a": 4.321, "c": 5.471}, "sites": [["Mn", "2a", 0, 0, 0], ["Pt", "2c", "1/3", "2/3", 0.25], ["Ga", "2d", "1/3", "2/3", 0.75]], "relaxed_in": "optB86b-vdW", "starting_structure": "a measured one from the Crystallography Open Database", "before_relaxation": {"space_group": "P6_3/mmc", "cell": {"a": 4.328, "c": 5.576}, "sites": [["Mn", "2a", 0, 0, 0], ["Pt", "2c", "1/3", "2/3", 0.25], ["Ga", "2d", "1/3", "2/3", 0.75]]}}, "measured": ["Measured at an unlisted temperature: a = 4.328 Å and c = 5.576 Å (Journal of the Less-Common Metals 99, 125, 1984; COD 1523336). The relaxed volume is 2.2% smaller."], "notes_on_the_results": {"notes": ["Relaxed MnPtGa: space group P6_3/mmc, 6 atoms in the primitive cell, 14.74 Å³ per atom, 12.00 g/cm³", "Neighbours: Mn has 2 Mn at 2.74 Å, 6 Pt at 2.84 Å and 6 Ga at 2.84 Å. Pt has 5 Ga (3 at 2.49 and 2 at 2.74 Å) and 6 Mn at 2.84 Å. Ga has 5 Pt (3 at 2.49 and 2 at 2.74 Å) and 6 Mn at 2.84 Å. The shortest Pt–Pt distance is 3.70 Å and Ga–Ga 3.70 Å.", "Formation energy: −0.426 eV per atom, from antiferromagnetic γ-Mn (space group I4/mmm, not its usual form), fcc Pt (space group Fm-3m) and α-Ga (space group Cmce).", "Magnetism: antiferromagnetic, with no net moment. Spins are opposed in half of the Mn–Mn pairs at 2.74 Å. The spins form (001) layers 2.7 Å apart, two up and two down. The moments within atomic spheres, whose radii are about 0.4 of each atom's shortest bond and so grow with it, are Mn ±3.53; Pt ±0.11 and 0.00; Ga ±0.05 and 0.00 μB.", "This is the lowest state found from seven collinear starts. On the structure relaxed from parallel spins, rougher runs with fewer k-points give the states these energies in meV per Mn, by the share of Mn–Mn pairs that are opposed: this order (half at 2.70 Å and none at 4.33 Å), −4.7; parallel, 0; all at 2.70 Å and none at 4.33 Å, +3.4; none at 2.70 Å and 1/3 at 4.33 Å, +12.1. With each relaxed and with the full k-points, this state lies 17.5 meV per Mn below parallel spins. The list leaves out further states, from +49 up.", "This order ends lower than in the list, after a relaxation that strains the crystal by up to 1.1%.", "Band gap (optB86b-vdW): none, so it is a metal. The density of states at the Fermi level, averaged over about 0.1 eV, is 0.56 per eV per atom."]}, "run_times": {"this_calculation": ["VASP, optB86b-vdW single point, 11 runs (spin-polarised): from 36 s (6 atoms, 100 k-points, light settings) to 5.0 min (12 atoms, 324 k-points) on 16 vCPUs, summing to 29 min.", "VASP, optB86b-vdW single point (24 atoms, 96 k-points, spin-polarised, light settings): 8.9 min on 32 vCPUs (AMD EPYC).", "The learned potential PET-OMat, finite-difference Hessian to precondition DFT's relaxation, 5 runs: from 8 s (12 atoms) to 10 s (6 atoms) on 4 vCPUs (AMD EPYC), summing to 43 s.", "VASP, optB86b-vdW relaxation, 5 runs (spin-polarised): from 2.1 min (6 atoms, 294 k-points, 3 steps) to 14 min (12 atoms, 120 k-points, 5 steps) on 16 vCPUs, summing to 29 min.", "VASP, optB86b-vdW single point with band energies (12 atoms, 324 k-points, bands at 71 k-points, spin-polarised): 9.8 min on 16 vCPUs (AMD EPYC).", "Together these used 23 vCPU-hours."]}}